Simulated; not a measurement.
{"series": "Molecular crystals with Si bonded to C, Cl, and no metal", "what_changes": "the molecule", "about": "These values are gathered from the members' own records, and the series may have further members that aren't given here. A pair of members is compared in the methods that have both. The methods disagree on it if two put it in opposite orders, each by more than any stated margin, and it's otherwise too close to tell if one is within that margin. Signs are counted likewise. A percentage is null where the mean size is within the margin. Agreement between methods doesn't show that they're right.", "quantities": [{"quantity": "the static energy of sublimation, in kJ/mol", "methods_and_checks": ["Plane-wave PAW DFT in VASP 6.6.1, at 520 eV, without spin–orbit coupling. rev-vdW-DF2 relaxed the crystal, with its cell and in its starting symmetry unless a mode at Γ proved clearly unstable, and the free molecule. r²SCAN-D4, r²SCAN+rVV10 and, in all but the dearest crystals, PBE0-D4 are single points on those structures. The compound is taken to stay this crystal and to evaporate whole: melting, other crystal forms, the loss of a ligand and decomposition weren't calculated, so a value doesn't show that it can be sublimed. In a check against measurements, rev-vdW-DF2 met our marks for enthalpies and temperatures, but missed our mark for changes between like compounds. They're mostly halides, carbonyls, cyclopentadienyls and β-diketonates, with no amide or alkoxide. Some vibrations, single points and gases' shapes were redone after its first scores. On 69 measured crystals the enthalpy's mean error was 13% in rev-vdW-DF2, 13% in r²SCAN-D4, 19% in r²SCAN+rVV10 and 11% in PBE0-D4, with biases of +8%, +3%, +17% and +3%. Part of that is the measurements', as two of one compound differ by 13% on average, in the 39 that have several. In rev-vdW-DF2 the change between 92 like pairs was off by 14 kJ/mol (81% of its mean size), with the right sign in 40 of the 53 changes of 10 kJ/mol or more. On 29, the kelvins at which a measured pressure is reached were off by 8%, 12%, 8% and 12%, in that order of methods, and the pressures by a mean 1.0, 1.6, 1.0 and 1.7 powers of ten. For the 16 metal-organics, hypothetical packings included, log10 of the calculated pressure over the measured one averaged +1.2, +1.9, +0.1 and +2.4, and 9 M(acac)3's entropies of sublimation were 12 to 20% too high, which r²SCAN+rVV10's high enthalpies offset. Hypothetical packings were off by 24% in 25 enthalpies and 15% in 6 temperatures, in rev-vdW-DF2. The worst temperature, ZrBr4's, was off by -44%."], "members": [{"member": "CCl3F3Si (FC(F)(F)[Si](Cl)(Cl)Cl) in C2/m, COD 7221523", "rev-vdW-DF2": 49.3, "r²SCAN-D4": 45.5, "r²SCAN+rVV10": 52.0, "PBE0-D4": 49.3}, {"member": "C2H4Cl6Si2 (Cl[Si](Cl)(Cl)CC[Si](Cl)(Cl)Cl) in P2_1/c, COD 2006514", "rev-vdW-DF2": 89.4, "r²SCAN-D4": 77.9, "r²SCAN+rVV10": 87.2, "PBE0-D4": 88.3}, {"member": "C3H6Cl6Si3 (Cl[Si]1(Cl)C[Si](Cl)(Cl)C[Si](Cl)(Cl)C1) in P-1, COD 4067686", "rev-vdW-DF2": 107.5, "r²SCAN-D4": 90.3, "r²SCAN+rVV10": 102.3, "PBE0-D4": 103.1}], "agreement": {"margin": 2.0, "all methods": {"on_each_member's_sign": {"agree": 3, "disagree": 0}, "on_each_pair's_order": {"agree": 3, "disagree": 0}}, "r²SCAN-D4 against rev-vdW-DF2": {"on_each_member's_sign": {"agree": 3, "disagree": 0}, "on_each_pair's_order": {"agree": 3, "disagree": 0}, "mean_difference": -10.8, "mean_absolute_difference_as_percent_of_the_mean_size": 13.2, "mean_absolute_difference_in_changes_between_members_as_percent_of_their_mean_size": 23.0}, "r²SCAN+rVV10 against rev-vdW-DF2": {"on_each_member's_sign": {"agree": 3, "disagree": 0}, "on_each_pair's_order": {"agree": 3, "disagree": 0}, "mean_difference": -1.57, "mean_absolute_difference_as_percent_of_the_mean_size": 4.1, "mean_absolute_difference_in_changes_between_members_as_percent_of_their_mean_size": 13.6}, "PBE0-D4 against rev-vdW-DF2": {"on_each_member's_sign": {"agree": 3, "disagree": 0}, "on_each_pair's_order": {"agree": 3, "disagree": 0}, "mean_difference": -1.83, "mean_absolute_difference_as_percent_of_the_mean_size": 2.2, "mean_absolute_difference_in_changes_between_members_as_percent_of_their_mean_size": 7.6}}}, {"quantity": "the temperature at which the crystal's vapour pressure is 133 Pa, in K", "methods_and_checks": ["Plane-wave PAW DFT in VASP 6.6.1, at 520 eV, without spin–orbit coupling. rev-vdW-DF2 relaxed the crystal, with its cell and in its starting symmetry unless a mode at Γ proved clearly unstable, and the free molecule. r²SCAN-D4, r²SCAN+rVV10 and, in all but the dearest crystals, PBE0-D4 are single points on those structures. The compound is taken to stay this crystal and to evaporate whole: melting, other crystal forms, the loss of a ligand and decomposition weren't calculated, so a value doesn't show that it can be sublimed. Every method shares rev-vdW-DF2's harmonic vibrations. The crystal has no thermal expansion or disorder, which overstates the entropy of sublimation and the pressure. The gas is ideal, with one conformer and any mirror image. Above its melting point the real pressure is the liquid's, which is lower. In a check against measurements, rev-vdW-DF2 met our marks for enthalpies and temperatures, but missed our mark for changes between like compounds. They're mostly halides, carbonyls, cyclopentadienyls and β-diketonates, with no amide or alkoxide. Some vibrations, single points and gases' shapes were redone after its first scores. On 69 measured crystals the enthalpy's mean error was 13% in rev-vdW-DF2, 13% in r²SCAN-D4, 19% in r²SCAN+rVV10 and 11% in PBE0-D4, with biases of +8%, +3%, +17% and +3%. Part of that is the measurements', as two of one compound differ by 13% on average, in the 39 that have several. In rev-vdW-DF2 the change between 92 like pairs was off by 14 kJ/mol (81% of its mean size), with the right sign in 40 of the 53 changes of 10 kJ/mol or more. On 29, the kelvins at which a measured pressure is reached were off by 8%, 12%, 8% and 12%, in that order of methods, and the pressures by a mean 1.0, 1.6, 1.0 and 1.7 powers of ten. For the 16 metal-organics, hypothetical packings included, log10 of the calculated pressure over the measured one averaged +1.2, +1.9, +0.1 and +2.4, and 9 M(acac)3's entropies of sublimation were 12 to 20% too high, which r²SCAN+rVV10's high enthalpies offset. Hypothetical packings were off by 24% in 25 enthalpies and 15% in 6 temperatures, in rev-vdW-DF2. The worst temperature, ZrBr4's, was off by -44%."], "members": [{"member": "CCl3F3Si (FC(F)(F)[Si](Cl)(Cl)Cl) in C2/m, COD 7221523", "rev-vdW-DF2": 202.0, "r²SCAN-D4": 186.0, "r²SCAN+rVV10": 214.0, "PBE0-D4": 202.0}, {"member": "C2H4Cl6Si2 (Cl[Si](Cl)(Cl)CC[Si](Cl)(Cl)Cl) in P2_1/c, COD 2006514", "rev-vdW-DF2": 327.0, "r²SCAN-D4": 283.0, "r²SCAN+rVV10": 319.0, "PBE0-D4": 323.0}, {"member": "C3H6Cl6Si3 (Cl[Si]1(Cl)C[Si](Cl)(Cl)C[Si](Cl)(Cl)C1) in P-1, COD 4067686", "rev-vdW-DF2": 396.0, "r²SCAN-D4": 329.0, "r²SCAN+rVV10": 376.0, "PBE0-D4": 379.0}], "agreement": {"margin": 5.0, "all methods": {"on_each_member's_sign": {"agree": 3, "disagree": 0}, "on_each_pair's_order": {"agree": 3, "disagree": 0}}, "r²SCAN-D4 against rev-vdW-DF2": {"on_each_member's_sign": {"agree": 3, "disagree": 0}, "on_each_pair's_order": {"agree": 3, "disagree": 0}, "mean_difference": -42.3, "mean_absolute_difference_as_percent_of_the_mean_size": 13.7, "mean_absolute_difference_in_changes_between_members_as_percent_of_their_mean_size": 26.3}, "r²SCAN+rVV10 against rev-vdW-DF2": {"on_each_member's_sign": {"agree": 3, "disagree": 0}, "on_each_pair's_order": {"agree": 3, "disagree": 0}, "mean_difference": -5.33, "mean_absolute_difference_as_percent_of_the_mean_size": 4.3, "mean_absolute_difference_in_changes_between_members_as_percent_of_their_mean_size": 16.5}, "PBE0-D4 against rev-vdW-DF2": {"on_each_member's_sign": {"agree": 3, "disagree": 0}, "on_each_pair's_order": {"agree": 3, "disagree": 0}, "mean_difference": -7.0, "mean_absolute_difference_as_percent_of_the_mean_size": 2.3, "mean_absolute_difference_in_changes_between_members_as_percent_of_their_mean_size": 8.8}}}]}